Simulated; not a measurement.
{"formula": "PtSe2", "space_group": "P-3m1", "property": "the optical frequencies, with the atoms that move in each", "method": {"name": "lattice dynamics at Γ, starting from the crystal as relaxed in SCAN", "program": "VASP 6.6.1", "run_in": "SCAN", "as_run": ["VASP calculated the vibrations at Γ from displacements in SCAN, for the relaxed crystal."], "in_general": "The harmonic frequencies at the zone centre of the primitive cell are calculated in the ground state's own method and magnetic order, for a metal or an insulator. They leave out the longitudinal shift, anharmonicity and the rest of the zone, so they can't show that a crystal is stable. Against 15 or more crystals' measurements, r²SCAN's and HSE06's highest frequency was typically 2 or 3% off, more if soft. Our DFT code gives the force constants, or VASP the forces on displaced atoms, from which our own scripts take them. The scripts impose the crystal's symmetry and the acoustic sum rule, and find the modes."}, "notes": ["VASP calculated the vibrations at Γ from displacements in SCAN, for the relaxed crystal."], "values": {"lowest_optical_vibration_at_Γ_in_cm⁻¹": 182, "highest_vibration_at_Γ_without_the_longitudinal_shift_in_cm⁻¹": 233}, "structure": {"cell": {"a": 3.697, "c": 5.797}, "sites": [["Pt", "1a", 0, 0, 0], ["Se", "2d", "1/3", "2/3", 0.2243]], "relaxed_in": "SCAN", "starting_structure": "a measured one from the Crystallography Open Database"}, "notes_on_the_results": {"notes": ["Optical vibrations at Γ in cm⁻¹, each with the element that has the largest share of its kinetic energy: 182 (×2, 100% Se), 210 (100% Se), 220 (×2, 55% Se), 233 (55% Se). In a polar crystal these are the transverse frequencies.", "Each element's frequency in cm⁻¹, if one of its atoms moved in every primitive cell, all in step, with the other atoms held, as a root mean square over sites and directions: Pt 150 and Se 180. That leaves out the forces between an atom and its own copies, the nearest 3.7 Å away, so an atom that moved alone could be far faster. The root mean square of all the frequencies at Γ, with the three acoustic ones as zero, is 170 cm⁻¹."]}, "run_times": {"this_calculation": ["VASP, SCAN forces in one displaced cell for Γ phonons, 4 runs (3 atoms, 450 k-points): 27 to 42 s each on 16 vCPUs (AMD EPYC), summing to 2.4 min."]}}